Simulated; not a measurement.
{"material": "amorphous SiO₂/largely crystalline HfO₂ with an oxide layer of 50% Mg and 50% Sc", "family": "dipole layers between amorphous silica and largely crystalline hafnia", "design": {"dopant": "Sc", "codopant": "Mg", "share": 50}, "added_cations_1e14_per_cm2": {"Mg": 3.63, "Sc": 3.63}, "method": "Learned potentials made this structure. NEP89 quenched the two films, and PET-MAD relaxed them, and then, with every mass set to 25 u, melted the middle of the stack at 5000 K, held it at 3200 K for 4.5 ps, cooled it to 1400 K in 9 ps and then to 100 K, and relaxed it. r²SCAN at 500 eV (PAW, Γ point, dipole correction) then relaxed it for up to 12 steps, towards 0.12 eV/Å. Atoms tagged 0 stayed where the potentials put them, and those tagged 2 moved as one body. The undoped stacks' and crystalline oxides' values were calculated beforehand in the DFT code, with the same PAW files. A threshold shift is the vacuum step of a blank, which is the same stack with a layer of HfO₂, less this stack's.", "check_against_measurements": "This method missed its check: for six elements, differences between mean shifts were 0.32 V off, where 0.25 was allowed and predicting no change gives 0.44. That supports a large change's direction, and not its size. The other quantities are unchecked. Measured with Sc alone, in other stacks: −0.05 V for a whole film of its oxide, with fixed charge taken out (Adachi et al., ECS Transactions 11(4), 157, 2007).", "limits": "There is no silicon channel, gate metal or fixed charge, and the layer was put at the interface by hand. The potentials have no explicit long-range electrostatics. PET-MAD's energies favour large dipoles more than r²SCAN's do, so it probably exaggerates differences between layers. The slab's free faces can set its gap. The melt's height is fixed by an assumed volume for each oxide, which the added thickness mostly repeats.", "note": "This is one small glass. Its step scatters from glass to glass by 0.6 to 1.2 V, depending on the layer, so only the mean of many is a prediction. A state's shares are as the DFT code divides it among the atoms, and another division would give other shares.", "zero_of_the_shifts": "The blank only adds HfO₂ to HfO₂, which should shift nothing, yet its vacuum step lies 0.26 ± 0.05 V from that of the stack with no layer, for an unknown cause. So the zero of these shifts is unsure by about that much, and those from the blank were mostly more negative than the measured ones.", "threshold_shift_of_all_cells_V": {"mean": -0.277, "standard_error": 0.072, "cells": 128, "mean_from_the_stack_with_no_layer": -0.012}, "r2SCAN": {"vacuum_step_hafnia_less_silica_eV": -1.012, "slab_gap_eV": 4.692, "highest_filled_state_shares": {"O": 0.95, "Si": 0.0, "Hf": 0.04, "Mg": 0.0, "Sc": 0.01}, "lowest_empty_state_shares": {"O": 0.37, "Si": 0.01, "Hf": 0.46, "Mg": 0.0, "Sc": 0.17}, "threshold_shift_V": -0.765, "largest_force_left_eV_per_angstrom": 0.114, "dopants": {"Mg": {"effective_coordination_number": 4.28, "oxygen_bond_angstrom": 2.009, "share_of_its_oxygens_on_Si": 0.71, "share_of_its_oxygens_on_Hf": 0.64}, "Sc": {"effective_coordination_number": 4.89, "oxygen_bond_angstrom": 2.076, "share_of_its_oxygens_on_Si": 0.43, "share_of_its_oxygens_on_Hf": 0.62}}, "Si_O_Si_bridges": 39, "oxygens_on_one_Si": 18, "O_O_bonds": 0}, "structure_from_the_learned_potentials": {"cell_angstrom": [10.5, 10.5, 29.0], "elements": "O O Si O Si Si Si O O O O Si O O O O O O O Si O Si O Si O Si Si O O Si O Si O O O O O Si O O Si O Si Si O O Si O O O O Si Si O O O Si O Si O O O O O O O O Si O Si Si O O O O O Hf O O Hf Hf Hf O O Hf O O O O O Hf O O Hf Hf Hf Hf O O O O O Hf O Hf O O O Hf O O O O O O O Hf Hf Hf Hf Hf O Hf Hf O O O O O O Hf O O Hf O O O Hf O O Hf O O O Mg O Sc Sc O O O Mg Sc O Sc O O Mg O O Mg O", "tags": "101011100100100101101010100100100100001110111010000001001110011101100010112121111111211222211212121111211221211222221111112121111111211112211111111111111111111111", "positions_angstrom": [[3.675, 1.286, 10.157], [4.858, 1.587, 7.814], [4.903, 6.807, 9.74], [4.294, 5.002, 6.893], [0.841, 3.582, 11.781], [3.043, 1.564, 11.614], [3.131, 8.256, 14.068], [9.667, 4.363, 6.297], [8.791, 8.791, 8.441], [2.422, 3.114, 11.566], [9.619, 6.216, 7.961], [8.195, 3.984, 6.918], [6.352, 2.187, 14.295], [8.882, 0.385, 5.346], [7.023, 5.058, 6.562], [10.392, 3.485, 10.428], [2.601, 3.229, 6.081], [4.208, 1.49, 12.739], [8.002, 2.511, 10.944], [2.325, 1.642, 6.182], [1.776, 0.633, 11.88], [7.65, 1.052, 6.192], [2.755, 7.832, 15.589], [9.894, 7.629, 8.697], [6.909, 8.667, 12.878], [5.708, 5.776, 7.15], [1.197, 8.036, 6.421], [0.401, 7.005, 14.985], [0.794, 8.129, 8.019], [0.125, 5.529, 6.867], [5.4, 8.149, 10.587], [8.999, 10.402, 8.446], [2.305, 1.253, 7.785], [2.721, 7.099, 13.02], [0.942, 1.291, 5.439], [7.701, 0.554, 7.744], [5.988, 5.991, 8.737], [3.509, 1.893, 8.692], [6.878, 6.994, 15.046], [7.82, 7.68, 10.77], [4.765, 2.479, 13.947], [0.524, 9.231, 5.569], [6.725, 8.734, 11.273], [6.328, 8.366, 14.346], [0.152, 2.702, 12.969], [8.339, 3.732, 8.515], [1.206, 5.829, 15.823], [3.242, 3.494, 8.701], [4.696, 9.592, 7.258], [5.389, 7.23, 6.488], [7.774, 2.646, 6.139], [4.857, 0.524, 6.557], [4.173, 8.086, 7.166], [1.187, 5.093, 12.216], [3.883, 7.493, 8.659], [3.593, 0.827, 5.573], [8.798, 3.714, 10.076], [1.341, 1.244, 15.307], [8.922, 6.606, 11.217], [1.544, 5.079, 7.527], [6.196, 0.616, 5.658], [8.808, 0.77, 12.615], [4.5, 3.988, 13.448], [10.155, 7.186, 10.27], [0.556, 6.672, 5.8], [9.284, 0.465, 9.934], [4.25, 5.798, 10.787], [10.387, 0.167, 5.926], [2.803, 8.039, 6.305], [2.924, 4.26, 7.296], [8.236, 0.85, 11.105], [10.269, 0.291, 7.536], [4.961, 2.86, 20.381], [8.416, 1.099, 20.85], [6.003, 4.639, 21.83], [0.366, 1.356, 19.54], [1.728, 6.386, 22.807], [4.892, 6.399, 20.451], [7.833, 8.194, 17.217], [1.142, 6.487, 19.267], [6.573, 6.579, 17.29], [2.945, 1.034, 16.664], [3.947, 2.095, 15.316], [8.329, 8.125, 20.831], [9.413, 1.137, 22.585], [7.633, 2.968, 19.302], [0.425, 8.311, 19.71], [6.002, 1.139, 21.838], [8.199, 2.887, 22.932], [3.058, 8.137, 22.769], [6.891, 6.392, 21.212], [5.539, 8.252, 18.084], [6.828, 9.648, 15.226], [1.728, 9.883, 22.811], [3.993, 8.14, 20.941], [6.892, 2.888, 21.213], [1.551, 2.946, 19.122], [8.197, 6.381, 22.927], [7.168, 6.056, 19.131], [10.455, 4.764, 15.733], [7.929, 4.988, 16.829], [2.874, 8.067, 19.12], [9.415, 4.638, 22.572], [2.13, 9.531, 13.94], [7.249, 3.08, 15.942], [3.054, 1.135, 22.758], [10.477, 2.879, 21.869], [5.507, 3.796, 16.662], [6.892, 9.889, 21.215], [8.455, 4.759, 20.843], [2.415, 6.296, 20.933], [8.197, 9.883, 22.938], [10.476, 6.385, 21.871], [10.476, 9.883, 21.88], [6.001, 8.139, 21.839], [0.688, 4.632, 23.645], [4.018, 4.624, 20.907], [3.991, 1.13, 20.912], [0.677, 0.564, 13.556], [8.855, 4.66, 18.785], [3.684, 4.494, 16.901], [4.499, 10.162, 16.852], [9.414, 8.137, 22.581], [6.538, 9.871, 17.285], [3.056, 4.639, 22.757], [3.193, 4.46, 18.922], [2.922, 1.128, 18.834], [2.433, 9.971, 20.924], [7.403, 10.071, 19.167], [2.045, 2.931, 17.137], [3.667, 8.248, 17.333], [4.916, 9.889, 20.393], [0.688, 1.137, 23.654], [8.796, 1.254, 18.801], [4.731, 8.455, 14.139], [7.378, 1.272, 17.119], [9.715, 6.491, 18.503], [1.727, 2.884, 22.805], [0.687, 8.132, 23.652], [9.854, 10.07, 18.159], [1.256, 10.046, 19.128], [0.401, 4.54, 19.491], [9.688, 2.888, 17.739], [2.506, 2.866, 20.933], [8.326, 0.16, 14.504], [4.538, 6.319, 16.994], [0.126, 2.788, 15.959], [8.988, 8.36, 18.893], [10.03, 9.734, 14.455], [2.518, 5.038, 15.286], [6.994, 10.311, 10.895], [0.906, 8.892, 15.576], [3.337, 5.158, 12.376], [8.418, 5.118, 10.782], [8.759, 5.895, 14.844], [8.0, 4.26, 14.305], [1.902, 9.74, 17.179], [0.756, 6.805, 12.996], [9.31, 6.612, 12.782], [1.679, 6.264, 17.337], [8.606, 2.744, 13.244], [9.002, 1.971, 15.091]]}, "structure_after_r2SCAN": {"cell_angstrom": [10.5, 10.5, 29.0], "elements": "O O Si O Si Si Si O O O O Si O O O O O O O Si O Si O Si O Si Si O O Si O Si O O O O O Si O O Si O Si Si O O Si O O O O Si Si O O O Si O Si O O O O O O O O Si O Si Si O O O O O Hf O O Hf Hf Hf O O Hf O O O O O Hf O O Hf Hf Hf Hf O O O O O Hf O Hf O O O Hf O O O O O O O Hf Hf Hf Hf Hf O Hf Hf O O O O O O Hf O O Hf O O O Hf O O Hf O O O Mg O Sc Sc O O O Mg Sc O Sc O O Mg O O Mg O", "tags": "101011100100100101101010100100100100001110111010000001001110011101100010112121111111211222211212121111211221211222221111112121111111211112211111111111111111111111", "positions_angstrom": [[3.614, 1.386, 10.211], [4.858, 1.587, 7.814], [4.871, 6.778, 9.732], [4.294, 5.002, 6.893], [0.654, 3.691, 11.769], [2.825, 1.708, 11.597], [2.848, 8.436, 13.705], [9.667, 4.363, 6.297], [8.791, 8.791, 8.441], [2.248, 3.274, 11.537], [9.619, 6.216, 7.961], [8.195, 3.984, 6.918], [6.088, 2.363, 14.241], [8.882, 0.385, 5.346], [7.023, 5.058, 6.562], [10.258, 3.513, 10.402], [2.601, 3.229, 6.081], [3.848, 1.636, 12.862], [7.83, 2.557, 10.872], [2.325, 1.642, 6.182], [1.475, 0.873, 11.704], [7.65, 1.052, 6.192], [2.543, 8.096, 15.253], [9.894, 7.629, 8.697], [6.831, 8.748, 12.752], [5.708, 5.776, 7.15], [1.197, 8.036, 6.421], [0.137, 7.151, 14.732], [0.794, 8.129, 8.019], [0.125, 5.529, 6.867], [5.284, 8.138, 10.581], [8.999, 10.402, 8.446], [2.305, 1.253, 7.785], [2.494, 7.194, 12.746], [0.942, 1.291, 5.439], [7.701, 0.554, 7.744], [5.988, 5.991, 8.737], [3.509, 1.893, 8.692], [6.372, 7.117, 14.822], [7.709, 7.757, 10.601], [4.516, 2.685, 13.967], [0.524, 9.231, 5.569], [6.616, 8.792, 11.159], [5.965, 8.516, 14.099], [-0.095, 2.863, 12.959], [8.339, 3.732, 8.515], [0.886, 6.023, 15.648], [3.242, 3.494, 8.701], [4.696, 9.592, 7.258], [5.389, 7.23, 6.488], [7.774, 2.646, 6.139], [4.857, 0.524, 6.557], [4.173, 8.086, 7.166], [0.944, 5.213, 12.149], [3.883, 7.493, 8.659], [3.593, 0.827, 5.573], [8.684, 3.757, 10.071], [1.105, 1.355, 15.022], [8.744, 6.664, 11.134], [1.544, 5.079, 7.527], [6.196, 0.616, 5.658], [8.625, 0.828, 12.511], [4.248, 4.182, 13.452], [10.076, 7.201, 10.283], [0.556, 6.672, 5.8], [9.224, 0.501, 9.925], [4.194, 5.752, 10.733], [10.387, 0.167, 5.926], [2.803, 8.039, 6.305], [2.924, 4.26, 7.296], [8.084, 0.9, 10.999], [10.269, 0.291, 7.536], [4.529, 3.032, 20.116], [7.973, 1.276, 20.58], [5.555, 4.82, 21.569], [-0.093, 1.623, 19.142], [1.28, 6.566, 22.546], [4.441, 6.581, 20.198], [7.363, 8.298, 16.981], [0.692, 6.727, 19.037], [6.065, 6.603, 17.006], [2.562, 1.144, 16.497], [3.716, 2.496, 15.428], [7.866, 8.294, 20.58], [8.965, 1.317, 22.324], [7.183, 3.152, 19.044], [-0.042, 8.521, 19.508], [5.553, 1.319, 21.576], [7.751, 3.067, 22.67], [2.609, 8.318, 22.507], [6.443, 6.572, 20.951], [5.071, 8.326, 17.821], [6.406, 9.79, 15.011], [1.28, 10.063, 22.549], [3.555, 8.327, 20.693], [6.443, 3.068, 20.951], [1.209, 3.147, 18.871], [7.749, 6.562, 22.666], [6.711, 6.186, 18.877], [10.145, 4.965, 15.646], [7.683, 5.313, 16.582], [2.408, 8.258, 18.936], [8.967, 4.818, 22.311], [1.678, 9.548, 13.499], [7.117, 3.272, 15.865], [2.605, 1.315, 22.497], [10.028, 3.06, 21.607], [5.411, 4.258, 16.514], [6.443, 10.069, 20.954], [8.021, 4.932, 20.587], [1.961, 6.42, 20.669], [7.748, 10.063, 22.677], [10.027, 6.565, 21.61], [10.027, 10.063, 21.619], [5.552, 8.319, 21.578], [0.24, 4.813, 23.384], [3.592, 4.803, 20.658], [3.559, 1.305, 20.674], [0.3, 0.643, 13.344], [8.434, 4.859, 18.522], [3.423, 4.481, 16.61], [4.064, 10.278, 16.598], [8.965, 8.318, 22.319], [6.08, 9.954, 17.05], [2.607, 4.819, 22.496], [2.847, 4.553, 18.609], [2.514, 1.302, 18.599], [1.974, 10.186, 20.669], [6.943, 10.223, 18.922], [1.577, 3.048, 16.88], [3.203, 8.3, 17.123], [4.471, 10.068, 20.129], [0.24, 1.318, 23.393], [8.319, 1.43, 18.505], [4.43, 8.754, 13.627], [6.962, 1.346, 16.863], [9.288, 6.691, 18.317], [1.279, 3.064, 22.544], [0.239, 8.312, 23.391], [9.393, 10.235, 17.927], [0.776, 10.234, 18.885], [-0.012, 4.694, 19.114], [8.962, 3.102, 17.255], [2.094, 3.052, 20.694], [8.012, 0.246, 14.461], [4.024, 6.402, 16.785], [-0.168, 2.963, 15.622], [8.508, 8.529, 18.633], [9.706, 9.843, 14.369], [2.178, 5.195, 15.151], [6.852, 10.366, 10.739], [0.62, 8.986, 15.344], [3.114, 5.265, 12.275], [8.263, 5.161, 10.738], [8.466, 6.077, 14.717], [7.819, 4.381, 14.181], [1.471, 9.878, 16.969], [0.516, 6.993, 12.764], [9.049, 6.727, 12.696], [1.275, 6.728, 17.089], [8.286, 2.837, 13.107], [8.728, 2.031, 14.882]]}, "run_times": ["melt and quench of 2 cells with the learned potential PET-MAD, 64 runs (162 atoms): 2,001 to 4,975 s each on 4 vCPUs (AMD EPYC, Intel Xeon).", "r²SCAN relaxation, 128 runs (162 atoms): 108 to 693 s each on 16 vCPUs (AMD EPYC, Intel Xeon).", "HSE06 single point, 4 runs (162 atoms): 415 to 692 s each on 16 vCPUs (AMD EPYC)."]}